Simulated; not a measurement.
{"formula": "BaScSi", "space_group": "P4/nmm", "property": "plasma frequency and Fermi velocity", "method": {"name": "r²SCAN", "program": "The DFT code and BoltzTraP2 26.3.1", "known_error": "In our tests on 28 metals, its plasma frequencies missed the measured ones by 13% in the median and were mostly too high, most of all in the magnets Fe and FeSn, at 1.7 and 2.6 times the measured."}, "notes": ["BoltzTraP2 interpolated the bands from 292 irreducible k-points. The sums over the Fermi surface are at 300 K, without spin–orbit coupling. The plasma frequency is Drude's, unscreened. All electrons are taken to have one mean free path λ, which isn't calculated. Correlations that make electrons heavier are left out.", "These are the figures of the magnetic order that is given, and can change much with that order.", "The remaining notes are on the crystal's structure and ground state.", "r²SCAN can give a metal moments that are too large, or that the real one lacks, and can choose the wrong order."], "structure": {"origin_choice": 2, "cell": {"a": 4.817, "c": 7.583}, "sites": [["Ba", "2c", 0.25, 0.25, 0.3567], ["Sc", "2a", 0.75, 0.25, 0], ["Si", "2c", 0.25, 0.25, 0.8181]], "relaxed_in": "r²SCAN", "starting_structure": "a calculated one from the Alexandria database"}, "values": {"plasma_frequency_eV": 2.07, "rms_fermi_velocity_1e5_m_per_s": 3.34, "resistivity_times_mean_free_path_1e-16_ohm_m2": 39.5, "lowest_plasma_frequency_eV": 2.02, "highest_plasma_frequency_eV": 2.09, "resistivity_times_mean_free_path_along_best_axis_1e-16_ohm_m2": 39.5, "resistivity_times_mean_free_path_along_worst_axis_1e-16_ohm_m2": 39.5, "spin_polarisation_of_current_percent": 21}, "ground_state": {"method": "r²SCAN", "program": "dft", "energy_above_hull_meV_per_atom": 46, "magnetic_order": "ferromagnetic"}, "notes_on_the_results": {"notes": ["The plasma frequency is 2.09 eV in the ab plane and 2.02 along c, with a root mean square of 2.07.", "The mean plasma frequency is 1.61 eV for the majority spin and 1.30 eV for the minority spin, which add in squares. In these sums the two spins have 0.24 and 0.19 states per eV and atom, with root-mean-square velocities of 3.49 and 3.15 × 10⁵ m/s. With one relaxation time, the current's spin polarisation is 21%, in favour of the majority spin."]}, "run_times": {"this_property": ["r²SCAN single point with band energies, 5 runs (6 atoms, 512 k-points, spin-polarised): from 10 s (bands at 50 k-points) to 18 s (bands at 320 k-points) on 16 vCPUs (AMD EPYC), summing to 73 s.", "BoltzTraP2, band interpolation and Boltzmann transport, 3 runs (6 atoms): from 5 s (8 bands, 50 irreducible k-points) to 6 s (9 bands, 292 irreducible k-points) on 4 vCPUs (AMD EPYC), summing to 16 s.", "Together these used 21 vCPU-minutes."]}}